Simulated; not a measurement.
{"formula": "RaCo2(AsO4)2", "space_group": "R-3", "property": "refractive index and optical absorption", "method": {"name": "r²SCAN+U by independent particles, moved to HSE06's gap, without excitons, local fields, phonons or spin–orbit coupling", "program": "dft", "known_error": "We have no test on magnets, and in our tests on 54 other crystals with direct gaps over 1.2 eV, it missed the refractive index measured below the gap by 3% on average."}, "notes": ["In a magnet one shift for all transitions is crude, and those within an ion's own shell, which colour many such crystals, are missing.", "The onsets share the error of HSE06's gap. In our tests on 44 magnetic insulators of 3d metals, HSE06 missed the measured gap, mostly an edge of absorption, by 0.7 eV on average, and was usually too wide.", "The remaining notes are on the crystal's structure and ground state.", "Nearly all the compounds of Ra from which the hull is built are copies of like elements' compounds, so a missing competing phase is likelier than usual.", "In our tests on oxides, the gap in r²SCAN with a U missed measured ones by 0.5 eV on average, and was about as often too wide as too narrow.", "r²SCAN+U can choose the wrong magnetic order, or give one to a crystal that really has none."], "caution": "Some of these results are doubtful; see the notes after them.", "values": {"refractive_index_at_long_wavelengths": 1.84, "electronic_permittivity": 3.4, "refractive_index_at_589_nm": 1.87, "refractive_index_at_589_nm_by_polarisation": {"across c": 1.88, "along c": 1.86}, "birefringence_at_long_wavelengths": 0.023, "birefringence_at_589_nm": 0.026, "abbe_number": 39, "onset_of_direct_absorption_at_1_per_μm_eV": 4.18, "onset_above_band_gap_eV": 0.5, "onset_of_direct_absorption_at_10_per_μm_eV": 5.67, "direct_absorption_at_589_nm_per_μm": 0, "efficiency_of_an_ideal_solar_cell_0.5_μm_thick_by_direct_absorption_percent": 0.0}, "structure": {"cell": {"a": 5.03, "c": 24.249}, "sites": [["Ra", "3a", 0, 0, 0], ["Co", "6c", 0, 0, 0.1695], ["As", "6c", 0, 0, 0.4281], ["O", "6c", 0, 0, 0.3595], ["O", "18f", 0.0049, 0.3481, 0.2168]], "relaxed_in": "r²SCAN+U (U = 2.3 eV on Co)", "starting_structure": "a guess, made by putting other elements into another crystal's structure, with its cell estimated from like compounds, by learned potentials and a fit to DFT's volumes"}, "ground_state": {"method": "r²SCAN+U", "program": "dft", "energy_above_hull_meV_per_atom": 0, "magnetic_order": "ferromagnetic", "kind_of_order_is_decided_in_this_method": false}, "notes_on_the_results": {"notes": ["Every transition is moved up by 0.79 eV, which makes the least direct gap 4.08 eV, as in HSE06. The band gap in HSE06 is 3.67 eV, and without a phonon or the flip of a spin nothing is absorbed between the two.", "The transition across r²SCAN+U's least direct gap, at Γ, is weak: its Kane energy 2|p|²/m is 0.02 eV, as a mean over polarisations (0.03 across c and 0.00 along c). That is summed over the 2 transitions within about 0.03 eV of the lowest. The first transition at that point whose mean Kane energy is 1 eV or more lies 1.45 eV higher.", "Some polarisation reaches 1 per μm at 4.17 eV, but from 4.29 to 4.67 eV none does, and only at 5.06 eV do they all. By axis, it is first reached at 4.17 eV across c and 5.06 eV along c. In between, the strongest absorption falls back to 0.57 per μm, at 4.34 eV.", "Up to 11 eV, the mean ε₂, smoothed by 0.1 eV, has peaks of 3.1 at 6.8 eV, 2.6 at 7.9 eV, 2.7 at 8.5 eV and 3.1 at 10.2 eV.", "A weaker band lies below the main absorption, and the onset at 1 per μm may be either's.", "The remaining notes are on the crystal's structure and ground state.", "The magnetic order is undecided, since the lowest states are too close to rank with confidence.", "The gap depends on the order: in r²SCAN+U and on the same k-points, another state, with opposed spins and no net moment, has a gap that is 0.16 eV wider."]}, "run_times": {"this_property": ["HSE06 single point with band energies (13 atoms, 49 k-points, bands at 5 k-points, spin-polarised): 35 s on 32 vCPUs (Intel Xeon).", "r²SCAN+U single point with independent-particle optics, 2 runs (13 atoms, 256 k-points, spin-polarised): 40 s (1 k-point for the optics, 36 empty bands) and 8.8 min (54 empty bands, k·p interpolation between the k-points) on 16 vCPUs (Intel Xeon).", "Together these used 2.8 vCPU-hours."]}}